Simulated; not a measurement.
{"formula": "BaRhZn4", "space_group": "Pmma", "property": "orbital make-up of the electronic states", "method": {"name": "r²SCAN, with Löwdin's projections of the states", "program": "our DFT code", "known_error": "In our tests on 61 crystals, our DFT code and VASP agreed within 0.05 eV on a centre and 1 point on a share nine times in ten, but another choice of orbitals often changes a share by 10 to 60% of itself, and typically moves a centre by 0.1 eV, or by 0.3 for an early metal's d and 0.7 for a metal's p."}, "notes": ["Our DFT code projects the states on free atoms' orbitals, made orthogonal by Löwdin's method, and our own script averages over energy, so counts and shares are approximate.", "A shell's centre is the mean energy of the middle 80% of its filled states, over all its element's atoms, and its marks are the means around their 10% and 90% points. Its count includes its share of the bonds, so a formally empty shell has one too.", "In our tests against measurement (in arXiv:1505.05245 and arXiv:2007.11150), r²SCAN put the d states of Zn and Cd 1.6 to 3.2 eV too high.", "Energies are from the Fermi level, and states are counted down to −12 eV, or −17 for Ba 5p and Zn 3d. A shell may have gaps between its marks, so its centre is a mean and needn't be a level. Weight in a distant band can pull a mark far out, and the centre too.", "Densities of states are of both spins, and are converged to about 5%, except beside narrow peaks and in dips. Those at the Fermi level are averaged over about 0.1 eV, so beside a steep edge they take in its tail.", "The empty d shell of Ba is projected on for the shares, and not for the counts.", "The d shell of Ba is wide enough to take in part of the neighbours' states, so its weight at the Fermi level can be too high.", "These states are calculated without spin–orbit coupling, which would split Ba 5p."], "caution": "Some of these results are doubtful; see the notes after them.", "structure": {"cell": {"a": 7.958, "b": 4.043, "c": 7.662}, "sites": [["Ba", "2e", 0.25, 0, 0.4112], ["Rh", "2e", 0.25, 0, 0.8113], ["Zn", "2a", 0, 0, 0], ["Zn", "2f", 0.25, 0.5, 0.0478], ["Zn", "4j", 0.0564, 0.5, 0.7665]], "relaxed_in": "r²SCAN", "starting_structure": "a guess, made by putting other elements into a known structure and scaling its cell"}, "values": {"filled_shells": {"Ba 5p": {"electrons_per_atom": 6.0, "centre_eV": -13.82, "lower_mark_eV": -14.1, "upper_mark_eV": -13.6}, "Rh 4d": {"electrons_per_atom": 9.0, "centre_eV": -2.4, "lower_mark_eV": -4.4, "upper_mark_eV": -1.2}, "Zn 3d": {"electrons_per_atom": 10.0, "centre_eV": -7.35, "lower_mark_eV": -7.9, "upper_mark_eV": -6.9}}, "states_at_the_fermi_level_per_eV_per_atom": 0.5, "mean_states_per_eV_per_atom_in_ranges_from_the_fermi_level": {"−1.5 to 0 eV": 0.43, "−0.3 to 0 eV": 0.46, "0 to 0.3 eV": 0.44, "0 to 1.5 eV": 0.47}, "shares_at_the_fermi_level_percent": {"Ba 5d": 25, "Rh 4d": 16, "Zn 3d": 1, "the rest": 58}, "states_at_the_fermi_level_per_eV_per_atom_of_its_element": {"Ba 5d": 0.77, "Rh 4d": 0.47, "Zn 3d": 0.009}}, "ground_state": {"method": "r²SCAN", "program": "our DFT code", "energy_above_hull_meV_per_atom": 66, "magnetic_order": "none"}, "notes_on_the_results": {"notes": ["Within 1.5 eV of the Fermi level the density of states, per eV and atom and averaged over about 0.1 eV, is highest (0.84) at the lower end of that range. Within 1.5 eV of the Fermi level it is lowest (0.24) at −1.10 eV.", "The rest of the states lies in shells that aren't named, such as most elements' outer s, or in no orbital, as between the atoms. At the Fermi level it is so large that the named shells are a poor description. Most metals' empty p shells aren't projected on, so their neighbours' counts and shares take in part of that weight.", "The remaining notes are on the crystal's structure and ground state.", "The crystal's relaxation moved far from the starting structure."]}, "run_times": {"this_property": ["Our DFT code, r²SCAN single point with density of states, 2 runs (12 atoms, 225 k-points, 1,296-point k-mesh for the density of states): 29 to 36 s each on 16 vCPUs (AMD EPYC).", "Of these, the runs added for the analysis of the shells (methods run: r²SCAN) used 7.7 vCPU-minutes.", "Of these, the runs added for the analysis of the Fermi level (methods run: r²SCAN) used 9.6 vCPU-minutes.", "A calculation may also rest on runs that weren't added for it."]}}